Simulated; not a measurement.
{"conductor": "AuAl2 (fluorite)", "space_group": "Fm-3m (225)", "shape": "a free-standing (111) film with both faces ending in Al that, as cut, lies 0.87 Å above the next layer, of Au", "atoms_in_the_bare_cut's_repeat": "Al18Au9", "nominal_thickness_nm_at_r²SCAN's_lattice": 3.12, "series": ["The (111) films of AuAl2 (fluorite) with both faces ending in Al that, as cut, lies 0.87 Å above the next layer, of Au", "Conductors' bare films of about 3 nm in thickness"], "about": "The ballistic conductance counts the channels that are open along the current, with the atoms at rest. It's the most that this perfect periodic structure could pass, with ideal contacts, and isn't a resistivity: a real line conducts far less once it's longer than a mean free path, and roughness can scatter its surface's states most.", "method": "Plane-wave PAW DFT in VASP, in r²SCAN, PBEsol, RPBE and PBEsol+SOC, at 450 eV, with the datasets Al and Au, about 15 Å of vacuum and no dipole correction. The structure is r²SCAN's, and in PBEsol and RPBE it's scaled evenly to that method's own bulk volume, without being relaxed again. PBEsol+SOC adds spin–orbit coupling to PBEsol's converged potential, without further self-consistency. The self-consistent run, which gives the work function, has a Gaussian smearing of 0.06 eV, and k-points that span 60 Å or more. In its fixed potential we took the bands and their slopes at 52 k-points in r²SCAN. Our own script then continued each level linearly across its cell of that mesh, found the chemical potential at 300 K, and averaged the number of open channels over the electrons' energies. The bulk's values are calculated likewise, along the same direction. The nominal thickness is that of a layer that holds the conductor's atoms at the bulk's mean volume for an atom. The excess energy is at 0 K, over as much of the bulk crystal as its atoms make. 1 fΩ m² is 10⁻¹⁵ Ω m², and one quantum is 77.5 µS.", "structure_found_by": "It's a flat cut through the crystal. It keeps r²SCAN's bulk lattice along its plane, in the shortest repeat. PBEsol relaxed all its atoms, both as cut and from a shaken start with no symmetry. The shaken one ended no lower, to within 8 meV, so r²SCAN then relaxed the other. Longer repeats and other packings weren't searched, so it needn't be the lowest form, and a real film might reconstruct or break up. r²SCAN's relaxation has 0.1 eV of smearing, and k-points that span 40 Å or more. With those it also tried a start with parallel moments and one with mixed signs. No moment of 0.1 μB stayed that lowers the cell by 3 meV, so the final runs start with no spin.", "tests": "Our sums gave free electrons' exact conductance within 1% in one, two and three dimensions, but they can miscount at a node or a small gap, usually upwards, unless the mesh there is very fine. Several metals' bulk conductances are within about 1% of those that a second code, our DFT code, gave by another method, and CoSi's and CuAl2's within 3%. A finer mesh moved most tested bulks' by at most about 1%. In seven films, of Cu, Ru, Mo, NiAl, MoP, CoSi and NbAs, a cutoff of 600 eV, 5 Å more vacuum, denser k-points or a finer mesh for the bands moved r²SCAN's conductance by at most 1.1%, its excess energy by 0.4% and its work function by 0.03 eV (0.7%). ", "lab_check": "The conductance hasn't been checked against measurements. The work functions missed our check, on 24 clean faces of ten elements, in films of 1.5 nm or more, against Derry, Kern and Worth's recommended values (as arXiv:1902.07811 quotes them). On average r²SCAN's were 0.28 eV (5.9%) off, PBEsol's 0.20 eV (4.2%) and RPBE's 0.41 eV (8.7%), mostly too low, where our mark was 5%. Their changes between faces were 38 to 43% off, against a mark of 35%, though about 89% had the right sign.", "results": {"r²SCAN": {"ballistic_conductance_along": {"[10-1]": {"in_quanta_of_2e2_over_h_per_nm_of_width": 25.0, "per_area_of_the_cross_section_per_fOhm_m2": 0.622, "the_bulk's_per_fOhm_m2": 0.712, "over_the_bulk's": 0.873, "quanta_with_the_chemical_potential_shifted_by_eV": {"-0.2": 23.6, "-0.1": 22.1, "+0.1": 23.2, "+0.2": 21.4}}, "[1-21]": {"in_quanta_of_2e2_over_h_per_nm_of_width": 25.4, "per_area_of_the_cross_section_per_fOhm_m2": 0.631, "the_bulk's_per_fOhm_m2": 0.74, "over_the_bulk's": 0.853, "quanta_with_the_chemical_potential_shifted_by_eV": {"-0.2": 24.2, "-0.1": 22.7, "+0.1": 23.7, "+0.2": 22.1}}}, "density_of_states_at_the_chemical_potential_per_eV_and_atom_of_the_conductor": 0.525, "the_bulk's_density_of_states": 0.292, "work_function_eV": 4.45, "excess_energy_eV_per_atom": 0.089, "excess_energy_per_nominal_surface_J_m2": 1.23}, "PBEsol": {"lengths_scaled_by": 0.9993, "ballistic_conductance_along": {"[10-1]": {"in_quanta_of_2e2_over_h_per_nm_of_width": 24.8, "per_area_of_the_cross_section_per_fOhm_m2": 0.616, "the_bulk's_per_fOhm_m2": 0.717, "over_the_bulk's": 0.858, "quanta_with_the_chemical_potential_shifted_by_eV": {"-0.2": 23.5, "-0.1": 22.3, "+0.1": 22.3, "+0.2": 21.8}}, "[1-21]": {"in_quanta_of_2e2_over_h_per_nm_of_width": 25.3, "per_area_of_the_cross_section_per_fOhm_m2": 0.629, "the_bulk's_per_fOhm_m2": 0.746, "over_the_bulk's": 0.843, "quanta_with_the_chemical_potential_shifted_by_eV": {"-0.2": 24.1, "-0.1": 23.1, "+0.1": 23.0, "+0.2": 22.5}}}, "density_of_states_at_the_chemical_potential_per_eV_and_atom_of_the_conductor": 0.544, "the_bulk's_density_of_states": 0.302, "work_function_eV": 4.42, "excess_energy_eV_per_atom": 0.089, "excess_energy_per_nominal_surface_J_m2": 1.23}, "RPBE": {"lengths_scaled_by": 1.015, "ballistic_conductance_along": {"[10-1]": {"in_quanta_of_2e2_over_h_per_nm_of_width": 24.3, "per_area_of_the_cross_section_per_fOhm_m2": 0.594, "the_bulk's_per_fOhm_m2": 0.698, "over_the_bulk's": 0.851, "quanta_with_the_chemical_potential_shifted_by_eV": {"-0.2": 23.3, "-0.1": 22.2, "+0.1": 21.8, "+0.2": 21.6}}, "[1-21]": {"in_quanta_of_2e2_over_h_per_nm_of_width": 24.9, "per_area_of_the_cross_section_per_fOhm_m2": 0.608, "the_bulk's_per_fOhm_m2": 0.728, "over_the_bulk's": 0.836, "quanta_with_the_chemical_potential_shifted_by_eV": {"-0.2": 23.9, "-0.1": 23.0, "+0.1": 22.5, "+0.2": 22.2}}}, "density_of_states_at_the_chemical_potential_per_eV_and_atom_of_the_conductor": 0.575, "the_bulk's_density_of_states": 0.309, "work_function_eV": 4.25, "excess_energy_eV_per_atom": 0.071, "excess_energy_per_nominal_surface_J_m2": 0.96}, "PBEsol+SOC": {"lengths_scaled_by": 0.9993, "ballistic_conductance_along": {"[10-1]": {"in_quanta_of_2e2_over_h_per_nm_of_width": 22.7, "per_area_of_the_cross_section_per_fOhm_m2": 0.564, "the_bulk's_per_fOhm_m2": 0.666, "over_the_bulk's": 0.847, "quanta_with_the_chemical_potential_shifted_by_eV": {"-0.2": 22.0, "-0.1": 20.9, "+0.1": 21.9, "+0.2": 19.3}}, "[1-21]": {"in_quanta_of_2e2_over_h_per_nm_of_width": 22.7, "per_area_of_the_cross_section_per_fOhm_m2": 0.564, "the_bulk's_per_fOhm_m2": 0.691, "over_the_bulk's": 0.816, "quanta_with_the_chemical_potential_shifted_by_eV": {"-0.2": 22.2, "-0.1": 21.1, "+0.1": 22.0, "+0.2": 19.4}}}, "density_of_states_at_the_chemical_potential_per_eV_and_atom_of_the_conductor": 0.454, "the_bulk's_density_of_states": 0.302}}, "agreement_on_the_conductance_per_area": {"[10-1]": {"range_across_methods_as_percent_of_their_mean": 10, "it_is": "below the bulk's in every method"}, "[1-21]": {"range_across_methods_as_percent_of_their_mean": 11, "it_is": "below the bulk's in every method"}}, "inside_the_film": {"about": "In r²SCAN. The shares of the conductance along [10-1] weigh each state by its projections on the atoms' spheres, which favour d orbitals.", "layers": 27, "spacings_of_the_top_layers_in_the_bulk_and_here_A": [[0.867, 0.693], [0.867, 0.845], [1.733, 1.751]], "percent_of_the_conductance_by_layer_from_the_top": [["Al", 3.2], ["Au", 7.7], ["Al", 2.3], ["Al", 2.1], ["Au", 7.2], ["Al", 1.9], ["Al", 2.1], ["Au", 6.5], ["Al", 1.9], ["Al", 1.9], ["Au", 6.3], ["Al", 1.9], ["Al", 1.8], ["Au", 6.4], ["Al", 1.8], ["Al", 1.9], ["Au", 6.3], ["Al", 1.9], ["Al", 1.9], ["Au", 6.5], ["Al", 2.1], ["Al", 1.9], ["Au", 7.2], ["Al", 2.1], ["Al", 2.3], ["Au", 7.7], ["Al", 3.2]], "surface_states": {"about": "States with over three quarters of their weight within 5 Å of the outermost atoms. We haven't tested which of them are topological.", "percent_of_the_conductance": 2, "percent_of_the_atoms_that_lie_there": 37}}, "structure_in_r²SCAN": {"repeat_A": [[4.2457, 0.0, 0.0], [2.1228, 3.6769, 0.0]], "currents'_directions": {"[10-1]": [1.0, 0.0, 0.0], "[1-21]": [0.0, -1.0, 0.0]}, "atoms_A": [["Al", 2.123, 1.226, 7.675], ["Au", 0.0, 0.0, 8.368], ["Al", 4.246, 2.451, 9.214], ["Al", 0.0, 0.0, 10.964], ["Au", 4.246, 2.451, 11.843], ["Al", 2.123, 1.226, 12.69], ["Al", 4.246, 2.451, 14.444], ["Au", 2.123, 1.226, 15.3], ["Al", 0.0, 0.0, 16.171], ["Al", 2.123, 1.226, 17.909], ["Au", 0.0, 0.0, 18.772], ["Al", 4.246, 2.451, 19.653], ["Al", 0.0, 0.0, 21.381], ["Au", 4.246, 2.451, 22.25], ["Al", 2.123, 1.226, 23.119], ["Al", 4.246, 2.451, 24.847], ["Au", 2.123, 1.226, 25.728], ["Al", 0.0, 0.0, 26.591], ["Al", 2.123, 1.226, 28.329], ["Au", 0.0, 0.0, 29.2], ["Al", 4.246, 2.451, 30.056], ["Al", 0.0, 0.0, 31.81], ["Au", 4.246, 2.451, 32.657], ["Al", 2.123, 1.226, 33.536], ["Al", 4.246, 2.451, 35.286], ["Au", 2.123, 1.226, 36.132], ["Al", 0.0, 0.0, 36.825]]}, "run_times": ["r²SCAN relaxation of a bulk crystal, in VASP, 2 runs (3 atoms): 28 to 55 s each on 16 vCPUs (AMD EPYC, Intel Xeon).", "r²SCAN bands of a bulk crystal, in VASP (3 atoms): 250 s on 32 vCPUs (AMD EPYC).", "PBEsol relaxation of a bulk crystal, in VASP, 2 runs (3 atoms): 12 to 22 s each on 16 vCPUs (AMD EPYC, Intel Xeon).", "PBEsol bands of a bulk crystal, in VASP (3 atoms): 193 s on 32 vCPUs (AMD EPYC).", "RPBE relaxation of a bulk crystal, in VASP, 2 runs (3 atoms): 10 to 20 s each on 16 vCPUs (Intel Xeon).", "RPBE bands of a bulk crystal, in VASP (3 atoms): 157 s on 32 vCPUs (AMD EPYC).", "PBEsol bands with spin–orbit coupling of a bulk crystal, in VASP (3 atoms): 761 s on 32 vCPUs (Intel Xeon).", "PBEsol relaxation of a film, in VASP, 2 runs (27 atoms): 210 to 886 s each on 32 vCPUs (AMD EPYC).", "r²SCAN relaxation of a film, in VASP (27 atoms): 904 s on 32 vCPUs (AMD EPYC).", "r²SCAN single point of a film, in VASP, 2 runs (27 atoms): 934 to 1,241 s each on 32 vCPUs (AMD EPYC).", "r²SCAN bands of a film, in VASP (27 atoms): 2,915 s on 32 vCPUs (Intel Xeon).", "r²SCAN single point of a bulk crystal, in VASP (3 atoms): 123 s on 16 vCPUs (AMD EPYC).", "PBEsol bands of a film, in VASP (27 atoms): 716 s on 32 vCPUs (AMD EPYC).", "PBEsol single point of a bulk crystal, in VASP (3 atoms): 47 s on 16 vCPUs (Intel Xeon).", "RPBE bands of a film, in VASP (27 atoms): 659 s on 32 vCPUs (Intel Xeon).", "RPBE single point of a bulk crystal, in VASP (3 atoms): 59 s on 16 vCPUs (AMD EPYC).", "PBEsol bands with spin–orbit coupling of a film, in VASP (27 atoms): 2,254 s on 32 vCPUs (AMD EPYC)."]}